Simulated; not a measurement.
{"formula": "KPdCr2O8", "space_group": "P-3", "property": "relaxed structure and formation energy", "method": {"name": "r²SCAN", "program": "dft", "known_error": "On oxides and halides in our tests, it missed measured formation enthalpies by 0.07 eV per atom and volumes by 1% on average. Its competing phases and elements may have used any of our builds. Put on one zero, their energies agreed within 0.13 meV per atom in nine of ten, but about one magnetic run in fifty ended in another state."}, "notes": ["A learned potential took the relaxation's first steps, and DFT finished it. No distortion of lower symmetry was looked for, except any that an order of spins or orbitals brings, so the crystal may be unstable against one.", "The hull is built from a list of measured and predicted phases of these elements, in the same method. Most of those were relaxed by a learned potential and then loosely by DFT, which in a few left the potential's cell as it was.", "In our tests the cohesive energies of 22 transition metals missed by 0.4 eV per atom on average, and a compound carries its elements' errors in proportion.", "A label such as O1 counts that element's sites, in the structure's order.", "Our list of phases has no other structure of this formula, so none was compared.", "Its gap is called direct or indirect in the zone of the magnetic cell, which is twice as large as the crystal's primitive cell and folds its bands.", "r²SCAN can choose the wrong magnetic order, or give one to a crystal that really has none."], "caution": "Some of these results are doubtful; see the notes after them.", "values": {"formation_energy_eV_per_atom": -1.584, "energy_above_hull_meV_per_atom": 25, "cohesive_energy_eV_per_atom": 4.47, "band_gap_eV": 0.52, "gap_is_direct": false, "least_direct_gap_eV": 0.68, "density_g_per_cm3": 3.67, "volume_Å3_per_atom": 14.24, "magnetic_order": "antiferromagnetic", "kind_of_order_is_decided_in_this_method": true, "net_moment_μB_per_formula_unit": 0.0, "dimensions_of_bonding": 3, "is_polar": false, "nearest_neighbours_Å": {"Cr–O": 1.6, "Pd–O": 2.04, "K–O": 2.97}, "neighbours": {"K": "12 O (6 at 2.97 and 6 at 3.05 Å) [distorted KO₁₂ cuboctahedron]", "Pd": "6 O at 2.04 Å [PdO₆ octahedron, angles 87 to 93°]", "Cr": "4 O (1 at 1.60 and 3 at 1.66 Å) [CrO₄ tetrahedron]", "O1": "1 Cr at 1.60 Å and 3 K at 2.97 Å", "O2": "1 Cr at 1.66 Å, 1 Pd at 2.04 Å (Cr–O–Pd 134°) and 1 K at 3.05 Å"}, "shortest_distances_of_other_pairs_Å": {"Pd–Cr": 3.41, "K–Cr": 3.59, "K–Pd": 3.83}, "lowest_mixture_of_other_formulas": [{"formula": "KCr3O8", "space_group": "C2/m", "share_of_atoms": 0.5, "formation_energy_eV_per_atom": -2.062, "structure_is_from": "the Materials Project"}, {"formula": "PdO2", "space_group": "Pnnm", "share_of_atoms": 0.25, "formation_energy_eV_per_atom": -0.449, "structure_is_by_analogy": true}, {"formula": "K2Cr2O7", "space_group": "C2/c", "share_of_atoms": 0.229, "formation_energy_eV_per_atom": -2.031, "structure_is_from": "the Materials Project"}, {"formula": "O2", "space_group": "C2/m", "share_of_atoms": 0.021, "formation_energy_eV_per_atom": -0.028, "structure_is_from": "the Materials Project"}], "energy_above_that_mixture_meV_per_atom": 25}, "structure": {"cell": {"a": 5.077, "c": 7.657}, "sites": [["K", "1a", 0, 0, 0], ["Pd", "1b", 0, 0, 0.5], ["Cr", "2d", "1/3", "2/3", 0.2715], ["O", "2d", "1/3", "2/3", 0.0626], ["O", "6g", 0.0418, 0.3374, 0.3377]], "relaxed_in": "r²SCAN", "before_relaxation": {"source": "a calculated one from the Alexandria database", "space_group": "P-3", "cell": {"a": 5.16, "c": 8.014}, "sites": [["K", "1a", 0, 0, 0], ["Pd", "1b", 0, 0, 0.5], ["Cr", "2d", "1/3", "2/3", 0.2804], ["O", "2d", "1/3", "2/3", 0.0769], ["O", "6g", 0.0431, 0.3365, 0.3454]]}}, "notes_on_the_results": {"notes": ["Through its 6 O, Pd shares corners with 6 Cr. Through its 4 O, Cr shares corners with 3 Pd. That count leaves out K.", "The formation energy is relative to bcc K, fcc Pd (ferromagnetic in r²SCAN, unlike the real metal; the moments lower that metal by about 10 meV per Pd atom), antiferromagnetic bcc Cr and O₂ molecules.", "In its magnetic order, a distortion strains the crystal by up to 1.8% and shifts atoms by up to 0.08 Å, which is averaged out in the structure that is given. Before that averaging, Pd has 6 O (2 at 1.98, 2 at 1.99 and 2 at 2.15 Å).", "Without a U, the gap in r²SCAN of a compound with moments on an open d shell can be several times too narrow."]}, "run_times": {"relaxation_and_ground_state": ["The learned potential PET-OMat, first guess at the structure, which DFT may not use (12 atoms): 6 s on 4 vCPUs (AMD EPYC).", "r²SCAN single point, 12 runs (12 atoms): from 9 s (150 k-points, light settings) to 31 s (150 k-points, spin-polarised, light settings) on 4 vCPUs (Intel Xeon), summing to 4.2 min.", "r²SCAN single point, 22 runs (spin-polarised): from 8 s (24 atoms, 75 k-points, light settings) to 2.8 min (24 atoms, 384 k-points) on 16 vCPUs (Intel Xeon), summing to 13 min.", "r²SCAN relaxation, 5 runs (spin-polarised): from 21 s (12 atoms, 288 k-points, 8 steps) to 12 min (48 atoms, 64 k-points, 14 steps) on 16 vCPUs (Intel Xeon), summing to 20 min.", "r²SCAN single point with band energies, 3 runs (24 atoms, 384 k-points, spin-polarised): from 1.7 min (bands at 68 k-points) to 3.2 min (bands at 197 k-points) on 16 vCPUs (Intel Xeon), summing to 6.6 min.", "Together these used 11 vCPU-hours."]}}